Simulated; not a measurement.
{"title": "A matched pair for the selective deposition of HfO₂: Hf(NMe₂)₄, with Si(nPr)(OMe)₃ as the inhibitor, on oxidised TiN and on HfO₂", "precursor": "Hf(NMe₂)₄ [tetrakis(dimethylamido)hafnium]", "inhibitor": "Si(nPr)(OMe)₃ [trimethoxy(propyl)silane]", "co-reactant": "H₂O [water]", "series": ["Selective deposition: Hf(NMe₂)₄ [tetrakis(dimethylamido)hafnium], after Si(nPr)(OMe)₃ [trimethoxy(propyl)silane], on two surfaces. The first is each member in turn, and the second is amorphous HfO₂ with 6.7 OH per nm²", "Selective deposition: Hf(NMe₂)₄ [tetrakis(dimethylamido)hafnium], after each inhibitor, on two surfaces. The first is TiN(111), with a full layer of O in the places of the next N, and H on one O in three, and the second is amorphous HfO₂ with 6.7 OH per nm²"], "method": "Plane-wave PAW DFT, on periodic slabs. Learned potentials quenched any glass and proposed the poses and paths, and r²SCAN+rVV10 refined the lowest, so it gives the structures, bond lengths and charges. The other functionals' energies are single points on those structures, with hybrids only where the slab has a gap. A lower pose or path may exist, and only a few sorts of first reaction were searched. On a layer those were up to three sorts at what is left of the surface, and one attack on the inhibitor.", "known_errors": "Such calculations failed our test of whether they predict a measured selectivity. A kinetic rule, which we fixed beforehand, turned their energies into a call of growth on one surface, on the other, or with no selectivity. It was right for 22 of 50 published cases (44%), where always saying “no selectivity” is right for 25. Of the 25 selective cases it got 6 and had 3 backwards, and it called 9 of the other 25 selective. Where all the functionals agreed it was right for 19 of 38. On 24 further cases it got 11, as does that same guess. This tests the slabs, the energies and that rule together, and says nothing of any one energy's accuracy. The simpler comparisons of rates that are given here weren't tested themselves, and neither they nor the methods' agreement should be read as a forecast of whether or where a film grows. Each surface is one small, ideal patch, which is taken to stay as it is. A rate is that of the most reactive site that was found, however scarce, so a face with few such sites can seem as reactive as one with many. Steps, grain boundaries, dirt, later reactions, the precursor's decomposition in the gas and the growth of nuclei are left out, so a ratio of first steps' rates isn't a film's selectivity. This method's transition states missed our check against measurements: r²SCAN+rVV10 put 18 of 19, mostly of small molecules on silicon and metals, lower against the gas than experiments do, and was off by 0.38 eV on average (76% of their mean size, or 3.7 decades in a rate at 250 °C), and rev-vdW-DF2 by 0.30 eV (59%). A second check judged r²SCAN+rVV10's mean errors by pass marks that we fixed beforehand. Its measurements are mostly of small molecules, and its desorptions mostly of weakly bound ones, near 200 K. The 55 free-energy barriers to desorption from metals were 22% off, mostly too high, which passes, but is no better than guessing one value for all (rev-vdW-DF2 was 30% off, mostly too low, and misses). Without Au and Ag r²SCAN+rVV10's error is 32%, which would miss. The 31 on bare oxides and graphite were 18% off, which passes (rev-vdW-DF2 was 29% off, and misses). The 20 prefactors of desorption were 1.5 decades off, mostly too high, which only just passes, but is no better than guessing one value for all. The 16 free-energy barriers to a first reaction on metals were 26% off, mostly too low, which misses (rev-vdW-DF2 was 26% off, mostly too low, and misses). The 14 free-energy barriers to a layer's decomposition on metals were 51% off, mostly too high, which misses, and is no better than guessing one value for all (rev-vdW-DF2 was 50% off, and misses). The worst was four times too high, in a perfect layer that left its fragments no free site, and 3 more layers gave no value. The 10 chances that a precursor reacts at a collision were 4.2 decades off, too high in 8, which misses, and is no better than guessing one value for all (rev-vdW-DF2 was 4.0 decades off, too high in 8, and misses). About half of those references are our estimates from the dose that saturates a face, whereas the calculation is for its best site. The 12 chances that H₂ or CH₄ reacts at a collision with a metal were 1.6 decades off, too high in 12, which passes (rev-vdW-DF2 was 1.0 decades off, too high in 10, and passes). The 43 full layers' densities were 27% off, which misses. On metals the outcome was right for 42 of 43 molecules that react on heating, and 18 of 27 that leave whole, which misses. Another 5 of its slowest cases hadn't ended. No rate was checked for a precursor of Mo, Ru or Hf, on a native oxide, or for any precursor on a layer. Our oxidised TiN ends in a closed, ordered layer, in which each O is bonded to three Ti, with no terminal OH or open Ti. In r²SCAN+rVV10 at 250 °C, eight inhibitors reacted 3 to 26 decades more slowly on it than on our amorphous TiO₂, so a real, disordered oxide on TiN may be far more reactive.", "definitions": "Energies are electronic ones, in eV, with no zero-point term. A binding energy, a top and a reaction energy count from the surface and the molecule apart, and are negative where they lie lower. A reaction's top is its highest saddle, or what stands in for one, and its products may lie higher still. Its barrier is that top above the whole molecule's bound state, as it's given. No barrier was searched between that state and the gas or a path's start, so the desorption barrier is taken as the binding's size. A reaction's values are those of the site where its path was followed, and its product may lie lower at another. A table of the fastest reaction's rates takes each method's own fastest at each temperature. But on a layer each reaction's way in from the gas was followed too, and gives the top where it's the harder step. A layer's loss counts from the intact layer, with any co-reactant apart. It's that of one of the better-held molecules, so a weaker one may go sooner, and the last ones later. A method that has no value for it is given r²SCAN+rVV10's in the fates. Those and the uptakes are a freshly dosed layer's, before any co-reactant. A star marks what is bound to the surface, and ·H a molecule or ligand that has taken up a hydrogen.", "rates": {"about": "Rates are by transition-state theory, from each named method's energies on r²SCAN+rVV10's structures, with a value for each temperature. The spread is the range of the methods' logarithms. rev-vdW-DF2 and optB88-vdW are close kin, so their agreement shows little. Gases are ideal, with their translation, rigid rotation, symmetry number and spin. Calculated vibrations are r²SCAN+rVV10's harmonic ones, of the whole molecule and of the surface's light atoms that it engages. A small imaginary one counts as real, and any under 50 cm⁻¹ is raised to that. Estimated vibrations come from a rule of ours, which turns a gas's rigid motions into soft vibrations and is fitted to calculated ones, so their prefactors are only typical ones. On 919 calculated states, most of them outside that fit, it misses the free energy's thermal part by 12% on average (about 13-fold in a rate at 280 °C), and by far more with bulky ligands, so it's shifted to match a like calculated state where there is one. For a bulky precursor that is bonded or reacting on an insulator's layer, that shift instead comes from fits of ours to how tightly its structure is held, made on about 4,000 calculated states. With each face left out in turn, they miss those states' thermal part by 5% on average (about threefold in a rate at 250 °C). They're less sure in the most crowded states, and at a top that is no saddle. On a conductor's layer the same fits are used, and are less sure, since they were made on insulators. They're corrected there by half of their mean miss on the clean face, for that precursor or else for others. Every site is taken to cover 0.2 nm², to match the calculated one, to ignore its neighbours and to trap each molecule that strikes it while it's empty. Desorption follows from that by detailed balance. “At once” marks a constant over kT/h, about 10¹³ s⁻¹, where this theory fails and no spread is given. A reaction's rate is how fast an unreacted site is converted for good, if that were its only reaction. A product can fall back until its by-product leaves, or until a further step uses it up, which is assumed to take a second. Only the time that a site spends unreacted is counted, so a rate can exceed that step's. A reaction with no barrier, whose product lies below the bound molecule, is taken straight from the gas, with no wait as that molecule, so its rate is an upper limit. A layer's group that leaves as a molecule counts as lost only once it's in the gas. The rate includes the wait for a molecule, so it can't exceed the collisions, and methods that all reach that limit may still differ on the barrier. Tunnelling, other conformers and a weakly bound molecule's free gliding are left out, so the spread isn't the whole error. These are single steps on an ideal face, and not rates of growth.", "celsius": [150, 250, 350], "pressures_Pa": {"precursor": 10, "inhibitor": 100, "co-reactant": 100}}, "surfaces": {"oxidised TiN": {"is": "TiN(111), with a full layer of O in the places of the next N, and H on one O in three", "note": "The full, ordered layer is an idealised ending.", "work_function_eV": {"r²SCAN+rVV10": 3.53}}, "HfO₂": {"is": "amorphous HfO₂ with 6.7 OH per nm²", "note": "This is one patch of 1.2 nm² of one glass, whose sites differ from each other and from other patches'.", "slab's_band_edges_from_the_vacuum_eV": {"r²SCAN+rVV10": {"highest_filled": -5.69, "lowest_empty": -1.4}, "HSE06-D3(BJ)": {"highest_filled": -6.39, "lowest_empty": -1.07}}}}, "precursor_on_the_clean_surfaces": {"oxidised TiN": {"cell": "0.93 nm², 112 atoms before the gas, 3×3 k-points and 540 eV", "doubts": ["Some of these results are doubtful; see the notes after them."], "whole_molecule": {"held_by": "no bond or hydrogen bond, going by distances", "shortest_distances_Å": {"its H to the face's H": 2.07}, "bader_charge_of_the_bound_molecule_e": 0.02, "binding_energy_eV": {"r²SCAN+rVV10": -0.66, "rev-vdW-DF2": -0.55, "optB88-vdW": -0.79, "spread": "0.24 eV (36%)"}, "vibrations": "calculated", "desorption": {"log10_rate_constant_per_second": {"r²SCAN+rVV10": [11.6, 12.9, "at once"], "rev-vdW-DF2": ["at once", "at once", "at once"], "optB88-vdW": [10.1, 11.7, 12.7]}}}, "fastest_reaction_by_r²SCAN+rVV10_at_250_C": {"equation": "O–H* + Hf(NMe₂)₄ → O–Hf(NMe₂)₃* + HNMe₂, with further changes of bonds", "doubts": ["Some of these results are doubtful; see the notes after them."], "sort": "exchange of its NMe₂ with the face's O–H", "desorption_barrier_of_the_by_product_eV": "The products lie under 0.1 eV higher apart than where the path ended, which may be a strained state.", "vibrations": "calculated", "notes_on_the_results": {"doubts": ["No barrier was found on the path to its product, so its rate is an upper limit.", "Bonds other than its own changed too, and the energies include that.", "On its path the molecule comes near its periodic image, so the values include that contact."]}}, "notes_on_the_results": {"doubts": ["The search for poses also met a reacted state (Hf(NMe₂)₄ → HfC₈H₂₄N₄(H₂)*, with what it took from the face in brackets) at about -3.7 eV in r²SCAN+rVV10, below the bound molecule and every product on the surface that is given. No path to it is given, so the molecule may be held more firmly than these values and rates suggest."]}}, "HfO₂": {"cell": "1.19 nm², 105 atoms before the gas, 1×1 k-points and 540 eV", "doubts": ["Some of these results are doubtful; see the notes after them."], "whole_molecule": {"held_by": "1 bond between its Hf and the face's O, 1 bond between its N and the face's Hf and 1 hydrogen bond between its N and the face's H", "shortest_distances_Å": {"its Hf to the face's O": 2.13, "its N to the face's Hf": 2.33, "its N to the face's H": 1.88}, "its_most_stretched_bond": "Hf–N, by 11%", "bader_charge_of_the_bound_molecule_e": 0.07, "binding_energy_eV": {"r²SCAN+rVV10": -2.19, "rev-vdW-DF2": -1.83, "optB88-vdW": -2.14, "HSE06-D3(BJ)": -2.18, "ωB97M-V": -2.24, "spread": "0.41 eV (19%)"}, "vibrations": "calculated", "desorption": {"log10_rate_constant_per_second": {"r²SCAN+rVV10": [-2.5, 2.2, 5.5], "rev-vdW-DF2": [1.7, 5.7, 8.3], "optB88-vdW": [-1.9, 2.7, 5.9], "HSE06-D3(BJ)": [-2.4, 2.3, 5.5], "ωB97M-V": [-3.2, 1.7, 5.0], "spread": [4.9, 4.0, 3.3]}}}, "fastest_reaction_by_r²SCAN+rVV10_at_250_C": {"equation": "O–H* + Hf(NMe₂)₄ → O–Hf(NMe₂)₃* + HNMe₂", "doubts": ["Some of these results are doubtful; see the notes after them."], "sort": "exchange of its NMe₂ with the face's O–H", "lengths_at_its_top_Å": {"O–H, parting": 1.1, "H–N, forming": 1.5, "Hf–O, forming": 2.56}, "desorption_barrier_of_the_by_product_eV": {"r²SCAN+rVV10": 1.08, "rev-vdW-DF2": 0.94, "optB88-vdW": 1.08, "HSE06-D3(BJ)": 0.92, "ωB97M-V": 1.17, "spread": "0.25 eV (23%)"}, "vibrations": "calculated and estimated", "notes_on_the_results": {"doubts": ["Another proposed path, which might be lower, came to nothing in DFT."]}}, "other_reactions": [{"equation": "Hf(NMe₂)₄ → HfC₈H₂₄N₄(H)*, with what it took from the face in brackets", "no_result": "DFT followed it, but its top, its product or its rate was unsound, so its values are left out. As calculated it wasn't clearly faster than those that are given, though it might be."}, {"equation": "Hf(NMe₂)₄ → Hf(NMe₂)₃* + NMe₂*", "no_result": "DFT followed it, but its top, its product or its rate was unsound, so its values are left out. As calculated it wasn't clearly faster than those that are given, though it might be."}], "notes_on_the_results": {"doubts": ["The face has rearranged under the bound molecule, in that 1 of its Hf–O bonds parted. The binding includes that, and no barrier to it was searched for."]}}}, "inhibitor_on_the_clean_surfaces": {"oxidised TiN": {"cell": "0.93 nm², 112 atoms before the gas, 3×3 k-points and 540 eV", "doubts": ["Some of these results are doubtful; see the notes after them."], "whole_molecule": {"held_by": "2 hydrogen bonds between its O and the face's H", "shortest_distances_Å": {"its O to the face's H": 1.64}, "bader_charge_of_the_bound_molecule_e": 0.06, "binding_energy_eV": {"r²SCAN+rVV10": -1.26, "rev-vdW-DF2": -1.17, "optB88-vdW": -1.44, "spread": "0.27 eV (21%)"}, "vibrations": "calculated", "desorption": {"log10_prefactor_per_second_at_250_C": 19.4, "log10_rate_constant_per_second": {"r²SCAN+rVV10": [5.5, 8.2, 10.0], "rev-vdW-DF2": [6.6, 9.0, 10.7], "optB88-vdW": [3.4, 6.4, 8.5], "spread": [3.2, 2.6, 2.2]}}}, "fastest_reaction_by_r²SCAN+rVV10_at_250_C": {"equation": "O–H* + Si(nPr)(OMe)₃ → O–Si(nPr)(OMe)₂* + MeOH", "sort": "exchange of its OMe with the face's O–H", "lengths_at_its_top_Å": {"O–H, parting": 1.03, "Si–O, parting": 1.71, "H–O, forming": 1.41, "Si–O, forming": 2.06}, "reaction_energy_with_the_by_product_in_the_gas_eV": {"r²SCAN+rVV10": -0.77, "rev-vdW-DF2": -0.69, "optB88-vdW": -0.91, "spread": "0.22 eV (29%)"}, "desorption_barrier_of_the_by_product_eV": {"r²SCAN+rVV10": 0.61, "rev-vdW-DF2": 0.57, "optB88-vdW": 0.67, "spread": "0.10 eV (16%)"}, "vibrations": "calculated", "log10_prefactor_per_second_at_250_C": 9.5}, "notes_on_the_results": {"doubts": ["One of the face's protons moved to, or well towards, another atom under the bound molecule. The binding includes that, and no barrier to it was searched for."]}}, "HfO₂": {"cell": "1.19 nm², 105 atoms before the gas, 1×1 k-points and 540 eV", "whole_molecule": {"held_by": "1 bond between its O and the face's Hf and 1 hydrogen bond between its O and the face's H", "shortest_distances_Å": {"its O to the face's Hf": 2.37, "its O to the face's H": 1.99}, "bader_charge_of_the_bound_molecule_e": 0.01, "binding_energy_eV": {"r²SCAN+rVV10": -1.54, "rev-vdW-DF2": -1.2, "optB88-vdW": -1.58, "HSE06-D3(BJ)": -1.63, "ωB97M-V": -1.67, "spread": "0.47 eV (31%)"}, "vibrations": "calculated", "desorption": {"log10_prefactor_per_second_at_250_C": 20.7, "log10_rate_constant_per_second": {"r²SCAN+rVV10": [3.7, 7.0, 9.2], "rev-vdW-DF2": [7.8, 10.3, 12.0], "optB88-vdW": [3.3, 6.7, 8.9], "HSE06-D3(BJ)": [2.7, 6.2, 8.5], "ωB97M-V": [2.2, 5.7, 8.1], "spread": [5.6, 4.6, 3.9]}}}, "fastest_reaction_by_r²SCAN+rVV10_at_250_C": {"equation": "O–H* + Si(nPr)(OMe)₃ → O–Si(nPr)(OMe)₂* + MeOH", "sort": "exchange of its OMe with the face's O–H", "lengths_at_its_top_Å": {"O–H, parting": 1.24, "Si–O, parting": 1.88, "H–O, forming": 1.19, "Si–O, forming": 1.64}, "reaction_energy_with_the_by_product_in_the_gas_eV": {"r²SCAN+rVV10": -0.8, "rev-vdW-DF2": -0.69, "optB88-vdW": -0.84, "HSE06-D3(BJ)": -0.94, "ωB97M-V": -0.83, "spread": "0.25 eV (31%)"}, "the_same_with_the_product_settled_to_a_lower_form_which_the_rates_do_not_use_eV": {"r²SCAN+rVV10": -1.09, "rev-vdW-DF2": -0.87, "optB88-vdW": -1.13, "HSE06-D3(BJ)": -1.22, "ωB97M-V": -1.2, "spread": "0.35 eV (32%)"}, "desorption_barrier_of_the_by_product_eV": {"r²SCAN+rVV10": 1.14, "rev-vdW-DF2": 1.02, "optB88-vdW": 1.12, "HSE06-D3(BJ)": 1.05, "ωB97M-V": 1.12, "spread": "0.12 eV (11%)"}, "vibrations": "calculated", "log10_prefactor_per_second_at_250_C": 10.9}, "other_reactions": [{"equation": "Si(nPr)(OMe)₃ → Si(nPr)(OMe)₂* + OMe*, with further changes of bonds", "r²SCAN+rVV10": {"reaction_energy_eV": -1.93}, "notes_on_the_results": {"doubts": ["At 250 °C its product mostly falls back.", "Bonds other than its own changed too, and the energies include that.", "A path with a saddle 0.19 eV lower was passed over, for its poorer product or its other stages."]}}]}}, "inhibitor_layers": {"oxidised TiN": {"form": "a layer of SiC₅H₁₃O₂ from Si(nPr)(OMe)₃, held by Si–O bonds, in place of some of the face's H (Si(nPr)(OMe)₃ + H* → SiC₅H₁₃O₂* + CH₄O)", "molecules_in_the_cell": 3, "molecules_per_nm2": 1.8, "height_Å": 4.8, "bonds_to_the_face": {"Si–O": {"for_each_molecule": 1.0, "mean_Å": 1.66}}, "hydrogen_bonds": {"the face's O–H to its O": {"for_each_molecule": 1.3, "mean_Å": 1.71}}, "share_of_the_face_hidden_from_above": 0.82, "widest_opening_from_above_Å": 3.6, "widest_opening_with_one_missing_Å": 6.4, "face's_protons_left_in_the_cell": {"O–H": 4}, "energy_of_adding_the_first_eV": {"r²SCAN+rVV10": -0.8, "rev-vdW-DF2": -0.71, "optB88-vdW": -0.92, "spread": "0.21 eV (26%)"}, "loss_by_heat": {"equation": "C₅H₁₃O₂Si* + H* → C₃H₈ + C₂H₆O₂Si*", "doubts": ["Some of these results are doubtful; see the notes after them."], "reaction_energy_with_the_by_product_in_the_gas_eV": {"r²SCAN+rVV10": 0.55, "rev-vdW-DF2": 0.49, "optB88-vdW": 0.64, "spread": "0.15 eV (27%)"}, "vibrations": "calculated", "log10_rate_per_molecule_per_second": {"r²SCAN+rVV10": [-8.3, -4.1, -1.3], "rev-vdW-DF2": [-7.7, -3.7, -0.9], "optB88-vdW": [-8.1, -4.0, -1.2], "spread": [0.6, 0.4, 0.4]}, "notes_on_the_results": {"doubts": ["A stretch of its way has no located saddle, and a higher one may lie there."]}}, "loss_by_H₂O": {"equation": "C₅H₁₃O₃Si* + H₂O → C₅H₁₄O₃Si + OH*", "doubts": ["Some of these results are doubtful; see the notes after them."], "reaction_energy_with_the_by_product_in_the_gas_eV": {"r²SCAN+rVV10": 1.17, "rev-vdW-DF2": 1.09, "optB88-vdW": 1.41, "spread": "0.32 eV (27%)"}, "vibrations": "calculated", "log10_rate_per_molecule_per_second": {"r²SCAN+rVV10": [-19.0, -14.9, -12.2], "rev-vdW-DF2": [-19.5, -15.3, -12.4], "optB88-vdW": [-15.5, -12.6]}, "notes_on_the_results": {"doubts": ["A stretch of its way has no located saddle, and a higher one may lie there."]}}}, "HfO₂": {"form": "a layer of SiC₅H₁₃O₂ from Si(nPr)(OMe)₃, held by Si–O bonds, in place of some of the face's H (Si(nPr)(OMe)₃ + H* → SiC₅H₁₃O₂* + CH₄O)", "molecules_in_the_cell": 3, "molecules_per_nm2": 2.5, "height_Å": 4.5, "bonds_to_the_face": {"Si–O": {"for_each_molecule": 1.0, "mean_Å": 1.61}, "O–Hf": {"for_each_molecule": 0.7, "mean_Å": 2.52}}, "hydrogen_bonds": {"the face's O–H to its O": {"for_each_molecule": 0.7, "mean_Å": 1.82}}, "share_of_the_face_hidden_from_above": 0.96, "widest_opening_from_above_Å": 1.4, "widest_opening_with_one_missing_Å": 4.1, "face's_protons_left_in_the_cell": {"O–H": 5}, "energy_of_adding_the_first_eV": {"r²SCAN+rVV10": -1.0, "rev-vdW-DF2": -0.85, "optB88-vdW": -1.1, "HSE06-D3(BJ)": -1.19, "ωB97M-V": -1.07, "spread": "0.34 eV (34%)"}, "loss_by_heat": {"equation": "C₅H₁₃O₃Si* + H* → C₅H₁₄O₃Si", "doubts": ["Some of these results are doubtful; see the notes after them."], "note": "In r²SCAN+rVV10 its top is crossed far faster than this, and the rate is set by the escape of what leaves.", "reaction_energy_with_the_by_product_adsorbed_eV": {"r²SCAN+rVV10": 1.12, "rev-vdW-DF2": 0.99, "optB88-vdW": 1.06, "HSE06-D3(BJ)": 1.07, "ωB97M-V": 1.21, "spread": "0.22 eV (20%)"}, "reaction_energy_with_the_by_product_in_the_gas_eV": {"r²SCAN+rVV10": 2.25, "rev-vdW-DF2": 1.91, "optB88-vdW": 2.3, "HSE06-D3(BJ)": 2.2, "ωB97M-V": 2.36, "spread": "0.45 eV (20%)"}, "vibrations": "calculated", "log10_rate_per_molecule_per_second": {"r²SCAN+rVV10": [-3.9, 1.1, 4.4], "rev-vdW-DF2": [0.2, 4.3, 6.5], "optB88-vdW": [-4.5, 0.5, 3.9], "HSE06-D3(BJ)": [-3.2, 1.6, 4.8], "ωB97M-V": [-5.2, 0.0, 3.4], "spread": [5.4, 4.3, 3.1]}, "notes_on_the_results": {"doubts": ["A stretch of its way has no located saddle, and a higher one may lie there.", "The layer is crowded, in that its weakest molecule gains 0.5 eV less than a lone one in r²SCAN+rVV10. Any one molecule's loss can relieve that, so a fast loss may only thin the layer."]}}, "loss_by_H₂O": {"equation": "C₅H₁₃O₃Si* + H₂O → C₅H₁₄O₃Si + OH*", "doubts": ["Some of these results are doubtful; see the notes after them."], "reaction_energy_with_the_by_product_in_the_gas_eV": {"r²SCAN+rVV10": 0.92, "rev-vdW-DF2": 0.76, "optB88-vdW": 1.06, "HSE06-D3(BJ)": 0.99, "ωB97M-V": 1.02, "spread": "0.30 eV (33%)"}, "vibrations": "calculated", "log10_rate_per_molecule_per_second": {"r²SCAN+rVV10": [-0.5, -0.1, 0.2], "rev-vdW-DF2": [-1.5, -0.9, -0.6], "optB88-vdW": [-1.6, -0.5, -0.2], "HSE06-D3(BJ)": [-1.9, -1.3, -0.9], "ωB97M-V": [-1.8, -1.2, -0.7], "spread": [1.4, 1.2, 1.1]}, "notes_on_the_results": {"doubts": ["The layer is crowded, in that its weakest molecule gains 0.5 eV less than a lone one in r²SCAN+rVV10. Any one molecule's loss can relieve that, so a fast loss may only thin the layer."]}}}}, "precursor_on_a_full_layer": {"oxidised TiN": {"note": "These take the layer as given, though r²SCAN+rVV10 doesn't show it to stay at 350 °C.", "cell": "1.62 nm², with 256 atoms in the slab and its layer, 2×2 k-points and a cutoff of 540 eV", "whole_molecule": {"held_by": "no bond or hydrogen bond, going by distances", "shortest_distances_Å": {"its H to an inhibitor's H": 2.13}, "height_of_its_Hf_above_the_undisturbed_layer's_highest_heavy_atom_Å": 0.7, "bader_charge_of_the_bound_molecule_e": 0.03, "binding_energy_eV": {"r²SCAN+rVV10": -0.99, "rev-vdW-DF2": -0.8, "optB88-vdW": -1.22, "spread": "0.42 eV (42%)"}, "vibrations": "estimated", "desorption": {"log10_prefactor_per_second_at_250_C": 19.1, "log10_rate_constant_per_second": {"r²SCAN+rVV10": [8.6, 10.7, 12.0], "rev-vdW-DF2": [10.9, 12.5, "at once"], "optB88-vdW": [5.9, 8.4, 10.1], "spread": [5.0, 4.1, null]}}}, "fastest_reaction_by_r²SCAN+rVV10_at_250_C": {"equation": "O–H* + Hf(NMe₂)₄ → O–Hf(NMe₂)₃* + HNMe₂", "doubts": ["Some of these results are doubtful; see the notes after them."], "sort": "exchange of its NMe₂ with the face's O–H", "lengths_at_its_top_Å": {"O–H, parting": 2.29, "H–N, forming": 1.02, "Hf–O, forming": 2.33}, "reaction_energy_with_the_by_product_in_the_gas_eV": {"r²SCAN+rVV10": -0.28, "rev-vdW-DF2": 0.16, "optB88-vdW": -0.23, "spread": "0.44 eV (157%)"}, "desorption_barrier_of_the_by_product_eV": "The products lie under 0.1 eV higher apart than where the path ended, which may be a strained state.", "vibrations": "estimated", "log10_prefactor_per_second_at_250_C": 8.2, "notes_on_the_results": {"doubts": ["Its saddle wasn't followed down to the reactants and the products.", "The search drew one of the face's own O atoms 2.2 Å up in the products, and the energies include that. No barrier to that was calculated.", "Other bonds changed too, or an inhibitor was pushed up, and the energies include that."]}}}, "HfO₂": {"note": "These take the layer as given, though r²SCAN+rVV10 doesn't show it to stay at 250 or 350 °C.", "cell": "1.19 nm², with 165 atoms in the slab and its layer, 1×1 k-points and a cutoff of 540 eV", "not_searched": ["The clean face's reaction Hf(NMe₂)₄ → Hf(NMe₂)₃* + NMe₂* wasn't searched here."], "whole_molecule": {"held_by": "no bond or hydrogen bond, going by distances", "shortest_distances_Å": {"its Hf to an inhibitor's H": 3.48}, "height_of_its_Hf_above_the_undisturbed_layer's_highest_heavy_atom_Å": 2.2, "bader_charge_of_the_bound_molecule_e": 0.01, "binding_energy_eV": {"r²SCAN+rVV10": -0.69, "rev-vdW-DF2": -0.58, "optB88-vdW": -0.91, "HSE06-D3(BJ)": -0.7, "ωB97M-V": -0.78, "spread": "0.33 eV (48%)"}, "vibrations": "estimated", "desorption": {"log10_rate_constant_per_second": {"r²SCAN+rVV10": [12.2, "at once", "at once"], "rev-vdW-DF2": ["at once", "at once", "at once"], "optB88-vdW": [9.5, 11.4, 12.6], "HSE06-D3(BJ)": [12.1, "at once", "at once"], "ωB97M-V": [11.1, 12.6, "at once"]}}}, "fastest_reaction_by_r²SCAN+rVV10_at_250_C": {"equation": "Hf(NMe₂)₄ → HfC₈H₂₄N₄(H)*, with what it took from the face in brackets", "doubts": ["Some of these results are doubtful; see the notes after them."], "sort": "a reaction in which the face's O–H bond parts", "lengths_at_its_top_Å": {"O–H, parting": 1.23, "N–H, forming": 1.33}, "reaction_energy_eV": {"r²SCAN+rVV10": -0.09, "rev-vdW-DF2": 0.19, "optB88-vdW": -0.28, "HSE06-D3(BJ)": 0.15, "ωB97M-V": -0.33, "spread": "0.52 eV"}, "vibrations": "estimated", "log10_prefactor_per_second_at_250_C": 8.8, "notes_on_the_results": {"doubts": ["By r²SCAN+rVV10 at 250 °C its product mostly falls back, so its rate rests on the assumed further step, and would be higher if that is quicker.", "Its saddle wasn't followed down to the reactants and the products.", "Other bonds changed too, or an inhibitor was pushed up, and the energies include that."]}}, "other_reactions": [{"equation": "O–H* + Hf(NMe₂)₄ → O–Hf(NMe₂)₃* + HNMe₂", "doubts": ["Some of these results are doubtful; see the notes after them."], "r²SCAN+rVV10": {"reaction_energy_with_the_by_product_in_the_gas_eV": 0.44}, "notes_on_the_results": {"doubts": ["Its saddle wasn't followed down to the reactants and the products.", "Other bonds changed too, or an inhibitor was pushed up, and the energies include that."]}}]}}, "precursor_on_a_layer_with_one_molecule_missing": {"oxidised TiN": {"note": "These take the layer as given, though r²SCAN+rVV10 doesn't show it to stay at 350 °C.", "cell": "1.62 nm², with 236 atoms in the slab and its layer, 2×2 k-points and a cutoff of 540 eV", "not_searched": ["No further reaction was searched, since in the learned potential the precursor reacts freely with the face itself."], "whole_molecule": {"held_by": "no bond or hydrogen bond, going by distances", "shortest_distances_Å": {"its H to the face's Ti": 3.06}, "height_of_its_Hf_above_the_undisturbed_layer's_highest_heavy_atom_Å": 1.2, "bader_charge_of_the_bound_molecule_e": 0.02, "binding_energy_eV": {"r²SCAN+rVV10": -1.02, "rev-vdW-DF2": -0.9, "optB88-vdW": -1.3, "spread": "0.40 eV (39%)"}, "vibrations": "estimated", "desorption": {"log10_prefactor_per_second_at_250_C": 19.1, "log10_rate_constant_per_second": {"r²SCAN+rVV10": [8.2, 10.3, 11.7], "rev-vdW-DF2": [9.7, 11.5, 12.7], "optB88-vdW": [4.9, 7.6, 9.4], "spread": [4.8, 3.9, 3.3]}}}, "fastest_reaction_by_r²SCAN+rVV10_at_250_C": {"equation": "O–H* + Hf(NMe₂)₄ → O–Hf(NMe₂)₃* + HNMe₂, where the product has changes beyond this equation (with the last product in the gas, 1 more N–H bond formed with the surface's H)", "doubts": ["Some of these results are doubtful; see the notes after them."], "sort": "exchange of its NMe₂ with the face's O–H", "vibrations": "estimated", "notes_on_the_results": {"doubts": ["No barrier was found on the path to its product, so its rate is an upper limit.", "That nothing hinders its way from the gas is the learned potential's finding alone.", "Other bonds changed too, or an inhibitor was pushed up, and the energies include that."]}}, "other_reactions": [{"equation": "Hf(NMe₂)₄ → its products* (H–N formed)", "doubts": ["Some of these results are doubtful; see the notes after them."], "r²SCAN+rVV10": {"reaction_energy_eV": -1.91}, "notes_on_the_results": {"doubts": ["No barrier was found.", "At 250 °C its product mostly falls back.", "That nothing hinders its way from the gas is the learned potential's finding alone.", "Its product has a HfC₈H₂₅N₄ with no bond to the face or the layer. Whether that would stay wasn't calculated.", "Other bonds changed too, or an inhibitor was pushed up, and the energies include that."]}}]}}, "comparison": {"about": "These are calculated steps on ideal slabs, and no forecast of whether or where a film grows, even where the methods agree. A rule that we built on such steps called 22 of 50 published cases of selective deposition rightly (44%), where always saying “no selectivity” gets 25. What follows comes from the same states as the rates above. The precursor's uptake is how often an empty site gains it for at least a second. Where the bound molecule stays that long, every collision is assumed to count, less any that a calculated saddle before that state turns back. Otherwise it's the collisions times the chance of its likeliest reaction that leaves its central atom there. It has a range where a product can fall back or carry that atom off, or where the whole molecule, if it ignored its neighbours, would fill most sites but leaves within a second, as the further step that uses that state up takes a second or no time. Where r²SCAN+rVV10 has a by-product leave within that second, its calculated exit is the further step, and gives no range. By our own criterion the inhibitor stays where a lone molecule takes the layer's form within 100 s at 100 Pa, and then can't return to the gas within a second. A form that loses an H to a metal, or an acidic one to a bare metallic nitride's N or a metal's adsorbed O (whose hop to the metal is assumed), stays instead unless it's over 0.2 eV uphill in free energy, with that H adsorbed or gone as H₂ at 0.1 Pa, and always where we lack the H's energy. The layer is then taken to be complete, unless heat removes one of its molecules, or takes one over the top of a scission on a metal (other than a β hydrogen's), within a second, which may only thin it, and the precursor then has no rate. Nor has it where a form that wouldn't last crosses such a top, or loses one of two fragments other than H, sooner than it returns to the gas. Otherwise, where no form stays the surface is taken to be clean, though a few molecules may still break there, and where only another form does, whose layer wasn't calculated, the precursor has no rate. A layer is full by our own cut-off on what a further molecule gains, and a missing molecule's site is as it was before the inhibitor came. Further bonds, cross-links and reactions of a molecule's leftover ligands are left out, and only a few sorts of loss were searched. A form that has given off a by-product is assumed not to return, though on a hydroxylated oxide it might, by taking a neighbouring OH's proton.", "the_inhibitor's_fate": {"oxidised TiN": {"r²SCAN+rVV10": ["stays", "stays", "reacts too slowly to stay"], "rev-vdW-DF2": ["reacts too slowly to stay", "reacts too slowly to stay", "reacts too slowly to stay"], "optB88-vdW": ["stays", "stays", "stays"]}, "HfO₂": {"r²SCAN+rVV10": ["stays", "thins or decomposes", "thins or decomposes"], "rev-vdW-DF2": ["thins or decomposes", "thins or decomposes", "thins or decomposes"], "optB88-vdW": ["stays", "thins or decomposes", "thins or decomposes"], "HSE06-D3(BJ)": ["stays", "thins or decomposes", "thins or decomposes"], "ωB97M-V": ["stays", "stays", "thins or decomposes"]}}, "log10_of_the_precursor's_uptake_on_oxidised TiN_over_that_on_HfO₂": {"without the inhibitor": {"r²SCAN+rVV10": [0.0, 0.0, 0.0], "rev-vdW-DF2": [0.0, 0.0, 0.2], "optB88-vdW": [0.0, 0.0, 0.0], "spread": [0.0, 0.0, 0.2]}}, "at_250_C": {"the inhibitor": "By r²SCAN+rVV10, on oxidised TiN the inhibitor stays, and on HfO₂ it thins or decomposes. On oxidised TiN each of its molecules keeps a reactive group on its Si, whose further reactions are left out. On HfO₂ heat removes a better-held molecule of the layer in very roughly 10^-1 s (C₅H₁₃O₃Si* + H* → C₅H₁₄O₃Si, +2.2 eV), which may only thin it, as it's crowded. What that leaves can differ from the calculated gap. On HfO₂ H₂O removes a better-held molecule of the layer in about 10^0 s (C₅H₁₃O₃Si* + H₂O → C₅H₁₄O₃Si + OH*, +0.9 eV), which may only thin it, as it's crowded. What that leaves can differ from the calculated gap. By rev-vdW-DF2, on oxidised TiN it reacts too slowly to stay. By ωB97M-V, on HfO₂ it stays.", "without the inhibitor": "By r²SCAN+rVV10, on oxidised TiN the precursor is taken up by reacting (O–H* + Hf(NMe₂)₄ → O–Hf(NMe₂)₃* + HNMe₂, with further changes of bonds), at about 10^4 s⁻¹. On oxidised TiN DFT didn't search for a barrier on the way to that path's start, so the rate may be too high. On HfO₂ the precursor is taken up by reacting (O–H* + Hf(NMe₂)₄ → O–Hf(NMe₂)₃* + HNMe₂), at about 10^4 s⁻¹. Its calculated uptake is within tenfold on the two by all 3 methods. It's over 1 s⁻¹ on both by all 3 methods."}}}